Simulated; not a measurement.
{"formula": "Au2SnBi", "space_group": "Pmmn", "property": "orbital make-up of the electronic states", "method": {"name": "r²SCAN+rVV10, with Löwdin's projections of the states", "program": "our DFT code", "known_error": "In our tests on 61 crystals, our DFT code and VASP agreed within 0.05 eV on a centre and 1 point on a share nine times in ten, but another choice of orbitals often changes a share by 10 to 60% of itself, and typically moves a centre by 0.1 eV, or by 0.3 for an early metal's d and 0.7 for a metal's p."}, "notes": ["Our DFT code projects the states on free atoms' orbitals, made orthogonal by Löwdin's method, and our own script averages over energy, so counts and shares are approximate.", "A shell's centre is the mean energy of the middle 80% of its filled states, over all its element's atoms, and its marks are the means around their 10% and 90% points. Its count includes its share of the bonds, so a formally empty shell has one too.", "Energies are from the Fermi level, and states are counted down to −12 eV, or −17 for Sn 5s, Sn 5p, Bi 6s and Bi 6p. A shell may have gaps between its marks, so its centre is a mean and needn't be a level. Weight in a distant band can pull a mark far out, and the centre too.", "Densities of states are of both spins, and are converged to about 5%, except beside narrow peaks and in dips. Those at the Fermi level are averaged over about 0.1 eV, so beside a steep edge they take in its tail.", "The rest of the states lies in shells that aren't named, such as most elements' outer s, or in no orbital, as between the atoms. Most metals' empty p shells aren't projected on, so their neighbours' counts and shares take in part of that weight.", "These states are calculated without spin–orbit coupling, which would split Au 5d, Bi 6p and Sn 5p."], "structure": {"origin_choice": 2, "cell": {"a": 4.388, "b": 5.561, "c": 7.837}, "sites": [["Au", "4e", 0.25, 0.5002, 0.2307], ["Sn", "2a", 0.25, 0.25, 0.9159], ["Bi", "2b", 0.25, 0.75, 0.5782]], "relaxed_in": "r²SCAN+rVV10", "starting_structure": "a calculated one from the Alexandria database"}, "values": {"filled_shells": {"Au 5d": {"electrons_per_atom": 9.6, "centre_eV": -5.06, "lower_mark_eV": -6.5, "upper_mark_eV": -3.5}, "Sn 5s": {"electrons_per_atom": 1.7, "centre_eV": -7.22, "lower_mark_eV": -9.6, "upper_mark_eV": -1.7}, "Sn 5p": {"electrons_per_atom": 2.6, "centre_eV": -3.55, "lower_mark_eV": -7.0, "upper_mark_eV": -0.5}, "Bi 6s": {"electrons_per_atom": 1.9, "centre_eV": -11.03, "lower_mark_eV": -12.4, "upper_mark_eV": -4.5}, "Bi 6p": {"electrons_per_atom": 3.2, "centre_eV": -3.25, "lower_mark_eV": -6.5, "upper_mark_eV": -0.6}}, "states_at_the_fermi_level_per_eV_per_atom": 0.37, "mean_states_per_eV_per_atom_in_ranges_from_the_fermi_level": {"−1.5 to 0 eV": 0.4, "−0.3 to 0 eV": 0.42, "0 to 0.3 eV": 0.36, "0 to 1.5 eV": 0.38}, "shares_at_the_fermi_level_percent": {"Bi 6p": 36, "Sn 5p": 32, "Au 5d": 13, "Sn 5s": 6, "Bi 6s": 2, "the rest": 12}, "states_at_the_fermi_level_per_eV_per_atom_of_its_element": {"Au 5d": 0.093, "Sn 5s": 0.081, "Sn 5p": 0.46, "Bi 6s": 0.023, "Bi 6p": 0.53}}, "ground_state": {"method": "r²SCAN+rVV10", "program": "our DFT code", "energy_above_hull_meV_per_atom": 0, "magnetic_order": "none"}, "notes_on_the_results": {"notes": ["Within 1.5 eV of the Fermi level the density of states, per eV and atom and averaged over about 0.1 eV, is highest (0.49) at the lower end of that range. Within 1.5 eV of the Fermi level it is lowest (0.35) at +0.30 eV."]}, "run_times": {"this_property": ["Our DFT code, r²SCAN+rVV10 single point with density of states (8 atoms, 280 k-points, 1,620-point k-mesh for the density of states): 30 s on 16 vCPUs (AMD EPYC)."]}}